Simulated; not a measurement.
{"formula": "Cu2ZrTeS2", "space_group": "C2/m", "property": "elastic stiffness", "method": {"name": "r²SCAN, from the stresses under strains of about 1% with the atoms relaxed, at 0 K", "program": "dft", "known_error": "In our tests of r²SCAN on semiconductors and insulators without moments, the bulk modulus was typically 6% from the measured one (167 crystals), and the shear modulus 4%, mostly too high (57). The strained cells have tetrahedra with Blöchl's correction."}, "notes": ["The constants are the independent ones, in Voigt's notation, with x along a and y in the plane of a and b.", "The first three moduli are a polycrystal's, as Hill's means of Reuss's and Voigt's bounds, and they give the sound speeds and the Debye temperature. The hydrostatic bulk modulus is a single crystal's, in the limit of zero pressure. The minimum conductivity is Cahill's estimate of what vibrations alone would carry in the same solid fully disordered, at high temperature, and isn't the crystal's.", "An elastically stable crystal can still have unstable vibrations.", "The values leave out spin–orbit coupling.", "The remaining notes are on the crystal's structure and ground state.", "r²SCAN puts Cu's and Ag's filled d levels too high, so such a compound's gap is typically 0.6 to 1.1 eV too narrow, and can close."], "caution": "Some of these results are doubtful; see the notes after them.", "values": {"bulk_modulus_GPa": 36.9, "shear_modulus_GPa": 14.6, "young_modulus_GPa": 38.7, "poisson_ratio": 0.33, "elastically_stable": true, "elastic_constants_GPa": {"C11": 105, "C12": 32.4, "C13": 26.1, "C22": 99.4, "C23": 17.6, "C33": 55.7, "C44": 1.8, "C55": 20.8, "C66": 28.3, "C15": 18.1, "C25": 13.5, "C35": 17.1, "C46": -1.2}, "density_g_per_cm3": 5.36, "hydrostatic_bulk_modulus_GPa": 28.0, "bulk_modulus_bounds_GPa": [28.0, 45.8], "shear_modulus_bounds_GPa": [6.7, 22.4], "universal_anisotropy_index": 12, "bulk_over_shear_modulus": 2.53, "young_moduli_along_x_y_z_GPa": [82.2, 85.5, 40.1], "linear_compressibilities_along_x_y_z_per_TPa": [6.72, 8.0, 21.0], "longitudinal_sound_speed_km_per_s": 3.24, "transverse_sound_speed_km_per_s": 1.65, "mean_sound_speed_km_per_s": 1.85, "debye_temperature_K": 199, "minimum_lattice_thermal_conductivity_W_per_m_K": 0.48}, "structure": {"cell": {"a": 19.455, "b": 3.854, "c": 6.899, "beta": 100.72}, "sites": [["Cu", "4i", 0.0529, 0, 0.1505], ["Cu", "4i", 0.2957, 0, 0.5186], ["Zr", "4i", 0.3415, 0, 0.9539], ["Te", "4i", 0.0773, 0, 0.7901], ["S", "4i", 0.2454, 0, 0.2083], ["S", "4i", 0.405, 0, 0.6813]], "relaxed_in": "r²SCAN", "starting_structure": "a calculated one from the Open Quantum Materials Database"}, "ground_state": {"method": "r²SCAN", "program": "dft", "energy_above_hull_meV_per_atom": 79, "magnetic_order": "none"}, "notes_on_the_results": {"notes": ["The crystal is so anisotropic that its polycrystal's moduli are only a rough guide."]}, "run_times": {"this_property": ["r²SCAN relaxation in a fixed cell for the elastic constants, 9 runs (12 atoms, 2,025 k-points): from 73 s to 2.7 min (both of those: 7 steps) on 16 vCPUs (Intel Xeon), summing to 18 min.", "r²SCAN single point for the elastic constants (12 atoms, 2,025 k-points): 87 s on 16 vCPUs (Intel Xeon).", "Together these used 5.1 vCPU-hours."]}}